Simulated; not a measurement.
{"formula": "Na3Eu(CO3)3", "space_group": "Ama2", "property": "refractive index and optical absorption", "method": {"name": "r²SCAN by independent particles, moved to HSE06's gap, without excitons, local fields, phonons or spin–orbit coupling", "program": "dft", "known_error": "We have no test on magnets, and in our tests on 54 other crystals with direct gaps over 1.2 eV, it missed the refractive index measured below the gap by 3% on average."}, "notes": ["Spin–orbit coupling, which is left out, splits a partly filled f shell, and may change the gap and this spectrum markedly.", "The onsets share the error of HSE06's gap. We have no test on trivalent europium, whose empty 4f level may set the gap, and in our tests on three chalcogenides of divalent europium, whose gaps start from 4f levels, HSE06 was 1 to 1.5 eV narrower than the measured gap.", "The remaining notes are on the crystal's structure and ground state.", "r²SCAN puts Eu's filled 4f levels too high, which narrows the gap of a compound of divalent Eu or closes it, and its volume can be 5% too small. It also binds trivalent Eu too weakly, by about 0.6 eV for each Eu atom beyond its usual error, in our test against measurement.", "Beside the open 4f shell of trivalent Ce, Eu or Yb, the gap in r²SCAN usually opens at the 4f levels, and was 4 to 8 times too narrow in our tests on five oxides.", "r²SCAN can choose the wrong magnetic order, or give one to a crystal that really has none."], "caution": "Some of these results are doubtful; see the notes after them.", "values": {"refractive_index_at_long_wavelengths": 1.63, "electronic_permittivity": 2.66, "refractive_index_at_589_nm": 1.69, "refractive_index_at_589_nm_by_polarisation": {"along a": 1.75, "along b": 1.7, "along c": 1.63}, "birefringence_at_long_wavelengths": 0.089, "birefringence_at_589_nm": 0.127, "abbe_number": 8.1, "onset_of_direct_absorption_at_1_per_μm_eV": 2.84, "onset_above_band_gap_eV": 0.05, "onset_of_direct_absorption_at_10_per_μm_eV": 2.91, "direct_absorption_at_589_nm_per_μm": 0, "efficiency_of_an_ideal_solar_cell_0.5_μm_thick_by_direct_absorption_percent": 6.2}, "structure": {"cell": {"a": 9.941, "b": 11.006, "c": 7.144}, "sites": [["Na", "4a", 0, 0, 0], ["Na", "4b", 0.25, 0.0164, 0.3189], ["Na", "4b", 0.25, 0.2936, 0.4327], ["Eu", "4b", 0.25, 0.2266, 0.9293], ["C", "4b", 0.25, 0.0105, 0.703], ["C", "8c", 0.0011, 0.2976, 0.7582], ["O", "4b", 0.25, 0.0076, 0.8858], ["O", "4b", 0.25, 0.1146, 0.6231], ["O", "4b", 0.25, 0.4118, 0.1094], ["O", "8c", 0.0098, 0.1984, 0.8507], ["O", "8c", 0.1101, 0.3584, 0.7273], ["O", "8c", 0.1127, 0.1624, 0.2011]], "relaxed_in": "r²SCAN", "starting_structure": "a measured one from the Crystallography Open Database"}, "ground_state": {"method": "r²SCAN", "program": "dft", "energy_above_hull_meV_per_atom": 0, "magnetic_order": "ferromagnetic", "kind_of_order_is_decided_in_this_method": false}, "notes_on_the_results": {"notes": ["Every transition is moved up by 2.35 eV, which makes the least direct gap 2.84 eV, as in HSE06. The band gap in HSE06 is 2.78 eV, and without phonons nothing is absorbed between the two.", "The transition across r²SCAN's least direct gap, at Γ, is forbidden or nearly so: its Kane energy 2|p|²/m is under 0.01 eV. No transition at that point up to 3.0 eV higher has a mean Kane energy of 1 eV. But absorption is strong just above that gap, so the transition across the least direct gap doesn't describe the edge.", "Up to 10 eV, the mean ε₂, smoothed, has peaks of 1.5 at 3.3 eV and 0.22 at 4.8 eV.", "Sunlight (AM1.5G) offers 3.2 mA/cm² above the band gap of 2.78 eV, of which a film 500 nm thick on a mirror, with no reflection at its front, absorbs 2.7 by direct transitions. With only the radiative loss of a perfect absorber with that gap, a film's efficiency would be 6.2%. That is as uncertain as the absorption near the edge.", "The shift exceeds the gap that it corrects, so the strength of the absorption near the edge is uncertain. Where that absorption is strong, the index is uncertain too, even at long wavelengths. In a magnet one shift for all transitions is crude, and those within an ion's own shell, which colour many such crystals, are missing. Its magnetic order, with its orbitals, has less symmetry than the given structure, and so adds to any difference between polarisations. Domains, or warmth, would average that part out. Local fields, which are strong in a molecule or a molecular ion, would lower the index most along its bonds, and can halve the birefringence, though they hardly changed a carbonate's. r²SCAN misplaces the f levels of Eu, so the transitions from or to them are unreliable.", "The order of its spins splits polarisations that the given structure makes alike, so the spread of the onsets is unsure, and the birefringence may owe something to that order.", "The remaining notes are on the crystal's structure and ground state.", "Its Eu has a moment of about 6 μB, which marks it as trivalent, or nearly so. The real trivalent ion has no moment in its ground state, since its orbital moment, which is left out here, cancels its spin. r²SCAN also puts its one empty majority-spin 4f level at or just above the Fermi level, which closes any real gap or makes it far too narrow.", "The magnetic order is undecided, since the lowest states are too close to rank with confidence.", "The gap depends on the order: in r²SCAN and on the same k-points, another state, with opposed spins and no net moment, has a gap that is 0.06 eV wider.", "A distortion to a lower symmetry shifts atoms by up to 0.04 Å, which is averaged out in the structure that is given."]}, "run_times": {"this_property": ["HSE06 single point with band energies (32 atoms, 24 k-points, bands at 2 k-points, spin-polarised): 2.7 min on 16 vCPUs (AMD EPYC).", "r²SCAN single point with independent-particle optics, 2 runs (32 atoms, 96 k-points, spin-polarised): 3.9 min (1 k-point for the optics, 61 empty bands) and 24 min (112 empty bands) on 16 vCPUs (AMD EPYC).", "Together these used 8.2 vCPU-hours."]}}